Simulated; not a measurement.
{"formula": "MgZrAs2", "space_group": "R-3m", "property": "orbital make-up of the electronic states", "method": {"name": "r²SCAN, with Löwdin's projections of the states", "program": "our DFT code", "known_error": "In our tests on 61 crystals, our DFT code and VASP agreed within 0.05 eV on a centre and 1 point on a share nine times in ten, but another choice of orbitals often changes a share by 10 to 60% of itself, and typically moves a centre by 0.1 eV, or by 0.3 for an early metal's d and 0.7 for a metal's p."}, "notes": ["Our DFT code projects the states on free atoms' orbitals, made orthogonal by Löwdin's method, and our own script averages over energy, so counts and shares are approximate.", "A shell's centre is the mean energy of the middle 80% of its filled states, over all its element's atoms, and its marks are the means around their 10% and 90% points. Its count includes its share of the bonds, so a formally empty shell has one too.", "Energies are from the Fermi level, and states are counted down to −17 eV. A shell may have gaps between its marks, so its centre is a mean and needn't be a level. Weight in a distant band can pull a mark far out, and the centre too.", "Densities of states are of both spins, and are converged to about 5%, except beside narrow peaks and in dips. Those at the Fermi level are averaged over about 0.1 eV, so beside a steep edge they take in its tail.", "The rest of the states lies in shells that aren't named, such as most elements' outer s, or in no orbital, as between the atoms. Most metals' empty p shells aren't projected on, so their neighbours' counts and shares take in part of that weight."], "values": {"filled_shells": {"Zr 4d": {"electrons_per_atom": 2.8, "centre_eV": null, "lower_mark_eV": null, "upper_mark_eV": -1.2}, "As 4s": {"electrons_per_atom": 1.7, "centre_eV": -10.87, "lower_mark_eV": -11.6, "upper_mark_eV": -8.5}, "As 4p": {"electrons_per_atom": 4.3, "centre_eV": -2.79, "lower_mark_eV": -4.7, "upper_mark_eV": -1.1}}, "states_at_the_fermi_level_per_eV_per_atom": 0.17, "mean_states_per_eV_per_atom_in_ranges_from_the_fermi_level": {"−1.5 to 0 eV": 0.36, "−0.3 to 0 eV": 0.15, "0 to 0.3 eV": 0.17, "0 to 1.5 eV": 0.39}, "shares_at_the_fermi_level_percent": {"As 4p": 47, "Zr 4d": 46, "the rest": 7}, "states_at_the_fermi_level_per_eV_per_atom_of_its_element": {"Zr 4d": 0.3, "As 4s": 0.002, "As 4p": 0.16}}, "structure": {"cell": {"a": 3.875, "c": 19.231}, "sites": [["Mg", "3a", 0, 0, 0], ["Zr", "3b", 0, 0, 0.5], ["As", "6c", 0, 0, 0.249]], "relaxed_in": "r²SCAN", "starting_structure": "a calculated one from the Alexandria database"}, "ground_state": {"method": "r²SCAN", "program": "our DFT code", "energy_above_hull_meV_per_atom": 35, "magnetic_order": "none"}, "notes_on_the_results": {"notes": ["Part of Zr 4d lies far down, among the s bands, which pull its lower mark down to −8.3 eV, and can pull its centre too, which comes out at −3.10 eV, so neither is given as a value.", "Within 1.5 eV of the Fermi level the density of states, per eV and atom and averaged over about 0.1 eV, is highest (0.75) at +1.00 eV. It stays above half of that from +0.68 to +1.23 eV. Within 1.5 eV of the Fermi level it is lowest (0.13) at −0.30 eV."]}, "run_times": {"this_property": ["Our DFT code, r²SCAN single point with density of states (4 atoms, 11×11×11 k-mesh, 20×20×20 k-mesh for the density of states): 9 s on 16 vCPUs (AMD EPYC)."]}}